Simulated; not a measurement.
{"formula": "FrTiCl3", "space_group": "C2/m", "property": "magnetic ground state among collinear orders", "method": {"name": "r²SCAN+U+rVV10 (U = 1.4 eV on Ti)", "program": "dft", "known_error": "On oxides and halides with a U in our tests, it told rightly whether a magnet has a net moment or is an antiferromagnet in 158 of 184, missed measured ordered moments by 0.3 μB on average, and gave an order to 10 of 11 that really have none."}, "notes": ["The moments are spins alone, and a site's is that within a sphere whose radius is about 0.4 of its atom's shortest bond.", "A label such as Ti1 counts that element's sites, in the structure's order.", "The values with spin–orbit coupling rest on a further run, with no atom moved and the spins started along c. All the others leave it out.", "The crystal's structure is within 0.1 Å of space group P6_3/mmc.", "Nearly all the compounds of Fr from which the hull is built are copies of like elements' compounds, so a missing competing phase is likelier than usual.", "In our tests on five chlorides and bromides, the gap in r²SCAN with a U was up to 1.5 eV too narrow.", "With a U, an order of the d orbitals can distort a crystal far more than it really does."], "caution": "Some of these results are doubtful; see the notes after them.", "structure": {"cell": {"a": 12.695, "b": 7.288, "c": 6.235, "beta": 90.19}, "sites": [["Fr", "4i", 0.3331, 0, 0.2484], ["Ti", "2a", 0, 0, 0], ["Ti", "2c", 0, 0, 0.5], ["Cl", "4i", 0.1597, 0, 0.7511], ["Cl", "8j", 0.0793, 0.2405, 0.2541]], "relaxed_in": "r²SCAN+U+rVV10 (U = 1.4 eV on Ti)", "starting_structure": "a guess, made by putting other elements into another crystal's structure, with its cell estimated from like compounds, by learned potentials and a fit to DFT's volumes"}, "values": {"magnetic_order": "antiferromagnetic", "kind_of_order_is_decided_in_this_method": false, "net_moment_μB_per_formula_unit": 0.0, "site_moments_μB": {"Ti1": [1.61, -1.61], "Ti2": [1.49, -1.49]}, "with_spin_orbit": {"sizes_of_spin_moments_μB": {"Ti": {"from": 1.49, "to": 1.61}}}, "without_it_on_the_same_k_points": {"sizes_of_spin_moments_μB": {"Ti": {"from": 1.49, "to": 1.61}}}, "list_of_orders": [{"order": "the ground state's order (spins opposed in none of the Ti1–Ti2 pairs at 3.12 Å, none of the Ti1–Ti1 pairs at 7.29 Å and all at 7.32 Å)", "energy_meV_per_magnetic_atom": -0.4}, {"order": "spins opposed in none of the Ti1–Ti2 pairs at 3.12 Å, all of the Ti1–Ti1 pairs at 7.29 Å and half at 7.32 Å", "energy_meV_per_magnetic_atom": -0.4}, {"order": "parallel spins", "energy_meV_per_magnetic_atom": 0}, {"order": "spins opposed in all of the Ti1–Ti2 pairs at 3.12 Å, all of the Ti1–Ti1 pairs at 7.29 Å and half at 7.32 Å", "energy_meV_per_magnetic_atom": 26}]}, "ground_state": {"method": "r²SCAN+U+rVV10", "program": "dft", "energy_above_hull_meV_per_atom": 0}, "notes_on_the_results": {"notes": ["By their coarse meshes of k-points, the list's energies can be several meV off.", "The crystal's relaxation began in space group P6_3/mmc with 10 atoms in the primitive cell, and didn't keep that symmetry.", "The magnetic order is undecided, since the lowest states are too close to rank with confidence. One of them has a net moment of 2.0 μB per formula unit, and the values are for another. Spins are parallel out to 7.29 Å, and opposed in all of the Ti1–Ti1 pairs at 7.32 Å and in all of the Ti2–Ti2 pairs at 7.32 Å. The spins form alternating (100) layers, 6.3 Å apart.", "This is the lowest state found from 16 collinear starts. The list's distances and energies, per Ti, are from rougher runs with fewer k-points, on the structure relaxed from parallel spins. With the full k-points, and relaxed only where that promised a gain, this state lies 0.3 meV per Ti below parallel spins. Relaxing this order promised next to no gain, so its structure is the one to which the parallel start relaxed. The gap depends on the order: in r²SCAN+U+rVV10 and on the same k-points, another state, with a net moment of 2.0 μB per formula unit, has a gap that is 0.08 eV narrower. The list leaves out further states, from +8.1 up.", "The electrons with a U may settle in several states, and this is the lowest that a search found in this cell. The orbitals with a U have less symmetry than the starting structure, and the atoms were free to follow. A run that starts from free atoms' orbitals, with high parallel spins, ends instead in a metal. That lies 45 meV per atom above the lowest state that a search of the orbitals finds, with both on a starting guess that a learned potential had relaxed and DFT hadn't."]}}